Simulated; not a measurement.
{"formula": "CuZn2InSe4", "space_group": "I-42m", "property": "Raman spectrum", "method": {"name": "harmonic modes at Γ, from force constants, Born charges and Raman tensors by perturbation theory in r²SCAN, with Placzek's formula for a powder's areas at 532 nm and 300 K, off resonance", "program": "The DFT code, with our own scripts for the modes, their symmetries and their areas", "known_error": "In our tests on 40 insulators, half of 110 measured Raman lines were met within 1.4%, and nine in ten within 7%; the line of largest area was the one that is measured strongest in 8 of 10 crystals (whose spectra we took from memory), and no efficiency was set against a measured one."}, "notes": ["Strongest means of largest area. Widths aren't calculated, and a narrow line may stand taller.", "Only a few kinds of bond are examined in naming a mode's motion, so it may also stretch others.", "The remaining notes are on the crystal's structure and ground state.", "r²SCAN puts Cu's and Ag's filled d levels too high, so such a compound's gap is typically 0.6 to 1.1 eV too narrow, and can close."], "caution": "Some of these results are doubtful; see the notes after them.", "values": {"lines_allowed_by_symmetry": 14, "strongest_line_cm-1": 176, "strongest_line_percent_of_area": 56, "strongest_line_efficiency_1e-9_per_cm_per_sr": 8200, "total_efficiency_1e-9_per_cm_per_sr": 15000, "lines": [{"frequency_cm-1": 65, "symmetry": "E", "area_percent_of_strongest": 3, "kinetic_energy_and_motion": "Se 36%, Zn 32%, Cu 20%"}, {"frequency_cm-1": 76, "symmetry": "B2", "area_percent_of_strongest": "<1", "kinetic_energy_and_motion": "Cu 36%, In 36%, Se 28%"}, {"frequency_cm-1": 81, "symmetry": "B1", "area_percent_of_strongest": 1, "kinetic_energy_and_motion": "Zn 71%, Se 29%"}, {"frequency_cm-1": 82, "symmetry": "E", "area_percent_of_strongest": 4, "kinetic_energy_and_motion": "Se 33%, In 25%, Zn 22%"}, {"frequency_cm-1": 154, "symmetry": "E", "area_percent_of_strongest": 2, "kinetic_energy_and_motion": "Zn 42%, Cu 42%; stretches Cu–Se"}, {"frequency_cm-1": 166, "symmetry": "B2", "area_percent_of_strongest": 20, "kinetic_energy_and_motion": "Cu 48%, In 20%, Se 16%; stretches Cu–Se"}, {"frequency_cm-1": 176, "symmetry": "A1", "area_percent_of_strongest": 100, "kinetic_energy_and_motion": "Se 100%"}, {"frequency_cm-1": 192, "symmetry": "A1", "area_percent_of_strongest": 22, "kinetic_energy_and_motion": "Se 100%"}, {"frequency_cm-1": 195, "symmetry": "E", "area_percent_of_strongest": 4, "kinetic_energy_and_motion": "Se 46%, Zn 40%; stretches Zn–Se"}, {"frequency_cm-1": 198, "symmetry": "B2", "area_percent_of_strongest": 2, "kinetic_energy_and_motion": "Zn 62%, Se 36%; stretches Zn–Se"}, {"frequency_cm-1": 203, "symmetry": "E", "area_percent_of_strongest": 3, "kinetic_energy_and_motion": "Se 57%, Zn 39%; stretches Zn–Se"}, {"frequency_cm-1": 210, "symmetry": "E", "area_percent_of_strongest": 3, "kinetic_energy_and_motion": "Se 66%, In 29%"}, {"frequency_cm-1": 211, "symmetry": "B1", "area_percent_of_strongest": 1, "kinetic_energy_and_motion": "Se 71%, Zn 29%; stretches Zn–Se"}, {"frequency_cm-1": 220, "symmetry": "B2", "area_percent_of_strongest": 13, "kinetic_energy_and_motion": "Se 69%, In 25%"}], "optical_modes_by_where_symmetry_allows_them": {"Raman": "2A1 + 2B1", "Raman and infrared": "4B2 + 6E", "neither Raman nor infrared": "A2"}, "mean_electronic_permittivity": 8.1}, "structure": {"cell": {"a": 5.735, "c": 11.497}, "sites": [["Cu", "2a", 0, 0, 0], ["Zn", "4d", 0, 0.5, 0.25], ["In", "2b", 0, 0, 0.5], ["Se", "8i", 0.2356, 0.2356, 0.1284]], "relaxed_in": "r²SCAN", "starting_structure": "a calculated one from the Materials Project"}, "ground_state": {"method": "r²SCAN", "program": "dft", "energy_above_hull_meV_per_atom": 5, "magnetic_order": "none"}, "notes_on_the_results": {"notes": ["In the vibration at 176 cm⁻¹, with the largest move of an atom taken as 0.1 Å, the first-order changes of length include +0.10 Å for Cu–Se (2.41 Å long), −0.02 Å for Zn–Se (2.47 Å long) and −0.06 Å for In–Se (2.60 Å long).", "With a least direct gap of only 0.71 eV in r²SCAN, the Raman strengths are rough, and in our test a gap of 1.2 eV gave ZnO the wrong strongest line. They grow fast as a gap narrows, so any error in the gap shows in them, and a laser of 2.33 eV that is near the real gap, or above it, gives other strengths, by resonance.", "Polar modes are given at their transverse frequencies, with only the Raman area that is scattered within about 15 cm⁻¹ of those. Their longitudinal and oblique waves scatter at other frequencies, up to 234 cm⁻¹, and are left out of the lines, the total and the shares.", "A separate calculation of its harmonic spectrum, by frozen waves, found no imaginary mode at its own wavevectors."]}, "run_times": {"this_property": ["r²SCAN DFPT Γ-point phonons, permittivity and Born charges with their ground state (8 atoms, 200 k-points, further k-points of its own for the field's response): 70 s on 16 vCPUs (AMD EPYC).", "r²SCAN DFPT Raman tensors and χ⁽²⁾ with their ground state (8 atoms, 4×4×4 k-mesh, 7×7×7 k-mesh for the density and further k-points of its own for the field's response): 15 min on 16 vCPUs (Intel Xeon).", "Together these used 4.4 vCPU-hours."]}}